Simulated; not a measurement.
{"formula": "Sc2S3", "space_group": "Fddd", "property": "barrier to an ion's migration", "of": {"ion": "Sc", "charge": 3, "mechanism": "interstitial", "path": "the easiest that leads in all three directions"}, "method": {"name": "r²SCAN in a supercell, on paths from nudged elastic bands in the learned potential PET-MAD", "program": "The DFT code, with UPET 0.3.1 and ASE 3.30 for the paths", "known_error": "For insulators' own interstitials we have compared only four barriers with measurements, and plain r²SCAN was 0.2 to 0.4 eV too low for F in three fluorites, and 0.06 for Ag in AgBr; the highest of those barriers is about 1.0 eV."}, "notes": ["The barrier is the least energy, above the lowest form of one isolated interstitial, at which the hops that were found join into one network in three directions. The energy to make the interstitial, its binding to other defects, and zero-point motion are left out.", "The potential's own values, the hops' lengths and the size corrections come from structures that the learned potential PET-MAD relaxed and DFT didn't. The potential was trained on r²SCAN, and has no notion of charge.", "Each energy has its own size correction, for the strain between the defect and its periodic copies, which the potential finds in a cell of 240 atoms. By a sum over point charges, the charge's interaction with its copies makes the barrier too high by about 0.7 eV divided by the static permittivity, which wasn't calculated.", "The ions may move in turn, so at the saddle the one that moves farthest needn't be in the bottleneck.", "Fixed settings of the search for hops, unless a run says otherwise: BFGS relaxes the defect's forms to 0.015 eV/Å or for 150 steps, whichever comes first. A band starts with 5 to 9 images between its ends, and has springs of 1 eV/Å² and the improved tangent. FIRE moves it to 0.3 eV/Å or for 25 steps, and then, with its top image climbing and looser limits for the others, to 0.04 eV/Å or for 80 steps. A band that passes a resting place is split there. A top image that hasn't settled is then moved on its own, by BFGS. A hop is given up if its ends relax to other places, if over 0.12 eV/Å is left on its top image, or if an atom jumps over 2.2 Å between images. In a larger cell BFGS relaxes each form and saddle to 0.01 eV/Å or for 110 steps, with a saddle kept from moving along its band. Any band still running 120 minutes into the search is stopped, and so is any relaxation at 180 minutes.", "Fixed settings of DFT's correction of a hop: it takes up to 10 quasi-Newton steps, which start from the potential's force constants and move no atom over 0.2 Å. They end once the next is predicted to change the energy by under 0.02 eV, or 0.06 after the last that is allowed, and that change is added. A saddle whose first forces reach 0.15 eV/Å (rms) is also tested by a step off it, if any step is left.", "The remaining notes are on the crystal's structure and ground state.", "The gap in r²SCAN is typically 20 to 30% too narrow, by our tests."], "caution": "Some of these results are doubtful; see the notes after them.", "values": {"barrier_in_all_three_directions_eV": 2.17, "hops_calculated_in_DFT": [{"between": "two like interstitial sites", "atoms_move_by_Å": [3.72, 3.63], "saddle_above_the_lowest_form_eV": 2.17}], "neighbours_of_the_ion_that_moves_farthest": {"at_the_limiting_saddle": "3 S at 2.34 to 2.45 Å, 1 more S at 2.86 Å and 1 Sc at 3.16 Å", "nearest_other_atom_there": "S at 3.51 Å", "nearest_S_there_had_they_not_moved": "1.97 to 2.50 Å"}, "size_correction_in_the_barrier_eV": -0.23, "by_the_learned_potential_alone": {"barrier_in_all_three_directions_eV": 2.2, "energies_along_the_limiting_hop_without_size_correction_eV": [0.0, 0.33, 1.55, 2.29, 2.31, 0.83, 1.11, 1.95, 2.43, 1.25, 0.0], "limiting_hop_bows_by_Å": 0.5}}, "structure": {"origin_choice": 2, "cell": {"a": 7.414, "b": 10.418, "c": 22.121}, "sites": [["Sc", "16g", 0.125, 0.125, 0.0414], ["Sc", "16g", 0.125, 0.125, 0.3775], ["S", "16e", 0.3654, 0.125, 0.125], ["S", "32h", 0.1166, 0.3702, 0.2056]], "relaxed_in": "r²SCAN", "starting_structure": "a calculated one from the Materials Project"}, "ground_state": {"method": "r²SCAN", "program": "dft", "energy_above_hull_meV_per_atom": 0, "magnetic_order": "none"}, "notes_on_the_results": {"notes": ["The supercell has 60 atoms and repeats every 10.4 Å, with the crystal's lattice held. The interstitial is made by adding Sc³⁺, against a uniform background charge, so no polaron goes with it. A real interstitial may take a lower charge than that.", "As the potential relaxes it, without DFT, the interstitial is at (0.13, 0.13, 0.54), with 6 S at 2.59 Å and 9 Sc at 3.74 to 3.79 Å.", "In the potential, and before any correction for the cell's size, the limiting hop has a resting place on the way, 1.59 eV below the saddle.", "On the potential's interstitial and saddle, r²SCAN found forces of 0.09 eV/Å (rms). Relaxing them in r²SCAN moved atoms by up to 0.18 Å. That took 1 step for the interstitial and 1 step for the saddle.", "The limiting hop has another hump, at 2.31 eV in the potential, which DFT didn't calculate, so the barrier may be higher.", "The easiest path, which crosses the crystal along ⟨110⟩, or along a like direction in a separate row, takes 2.05 eV, by a calculation that rests partly on structures which only the potential relaxed.", "In the supercell the potential has 2.31 eV for the saddle that limits its own easiest path, and on the same structures, with no atom moved, a second potential, PET-OMat, has 2.18 eV.", "The search follows a limited number of forms and hops, and can miss a lower path. Of 7 candidate hops, all were followed to a saddle, and 2 of those proved to be several hops in a row."]}, "run_times": {"this_property": ["The learned potential PET-MAD, relaxations and nudged elastic bands for an interstitial's hops (61 atoms, at least 7 paths, minima and saddles relaxed again with 241 atoms): 16 min on 16 vCPUs (Intel Xeon).", "The learned potential PET-MAD, finite-difference Hessian to precondition DFT's steps, 2 runs (61 atoms): 39 to 55 s each on 4 vCPUs (AMD EPYC).", "r²SCAN single point, 4 runs (61 atoms, 1 k-point, charged cell): 13 to 22 s each on 4 vCPUs (AMD EPYC), summing to 64 s.", "Together these used 4.4 vCPU-hours."]}}